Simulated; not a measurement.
{"formula": "Tl2YUSe4", "space_group": "P2/m", "property": "Bader charges", "method": {"name": "r²SCAN+rVV10, with Bader's analysis of the density", "program": "our DFT code", "known_error": "In our tests on over 100 crystals, our DFT code's and VASP's mean charges of an element differed by 0.01 e in the median, and by about 0.3 e at most, in perchlorates, where our DFT code's match a calculation with all the electrons."}, "notes": ["A Bader charge is not an oxidation state: in a salt it's usually smaller, and in an alloy it also counts how the atoms share the space.", "Our own script averages the atoms' charges, and gives any maximum of the density on a bond between two like atoms of a non-metal or metalloid to those atoms.", "The values leave out spin–orbit coupling.", "The remaining notes are on the crystal's structure and ground state.", "A partly filled 5f shell has several states in r²SCAN, and a calculation can end in one that is up to 0.1 eV per atom above the lowest, with another gap and another ranking of the magnetic orders.", "The ground state's moments on uranium are the spins alone, without the orbital moments that spin–orbit coupling brings. The real moments on uranium, and their order, may be quite different, or they may vanish.", "r²SCAN puts the filled 5f levels of uranium too high and the empty ones too low, so the real gap may be much wider than r²SCAN's.", "With spin–orbit coupling a gap in r²SCAN+rVV10 is usually too narrow, so it needn't be nearer the real one than the gap without.", "r²SCAN+rVV10 can choose the wrong magnetic order, or give one to a crystal that really has none."], "values": {"mean_charges_e": {"Tl": 0.56, "Y": 1.93, "U": 1.82, "Se": -1.22}, "mean_basin_volumes_Å3": {"Tl": 30.9, "Y": 15.5, "U": 22.3, "Se": 33.7}}, "structure": {"cell": {"a": 7.259, "b": 4.182, "c": 8.09, "beta": 107.32}, "sites": [["Tl", "1a", 0, 0, 0], ["Tl", "1e", 0.5, 0.5, 0], ["Y", "1f", 0, 0.5, 0.5], ["U", "1g", 0.5, 0, 0.5], ["Se", "2m", 0.2306, 0, 0.7074], ["Se", "2n", 0.2573, 0.5, 0.2893]], "relaxed_in": "r²SCAN+rVV10", "starting_structure": "a calculated one from the Alexandria database"}, "ground_state": {"method": "r²SCAN+rVV10", "program": "our DFT code", "energy_above_hull_meV_per_atom": 12, "magnetic_order": "antiferromagnetic"}, "run_times": {"this_property": ["Our DFT code, r²SCAN+rVV10 single point with Bader charges (16 atoms, 84 k-points, spin-polarised): 8.6 min on 16 vCPUs (Intel Xeon)."]}}